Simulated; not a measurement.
{"formula": "K3LiMn2Br9", "space_group": "P-3m1", "property": "magnetic ground state among collinear orders", "method": {"name": "r²SCAN+U+rVV10 (U = 1.7 eV on Mn)", "program": "dft", "known_error": "On oxides and halides with a U in our tests, it told rightly whether a magnet has a net moment or is an antiferromagnet in 158 of 184, missed measured ordered moments by 0.3 μB on average, and gave an order to 10 of 11 that really have none. Its competing phases and elements may have used any of our builds. Put on one zero, their energies agreed within 0.13 meV per atom in nine of ten, but about one magnetic run in fifty ended in another state."}, "notes": ["The moments are spins alone, and a site's is that within a sphere whose radius is about 0.4 of its atom's shortest bond.", "A label such as Br1 counts that element's sites, in the structure's order.", "The polarisation is averaged over about 0.1 eV."], "caution": "Some of these results are doubtful; see the notes after them.", "structure": {"cell": {"a": 7.378, "c": 9.085}, "sites": [["K", "1a", 0, 0, 0], ["K", "2d", "1/3", "2/3", 0.3477], ["Li", "1b", 0, 0, 0.5], ["Mn", "2d", "1/3", "2/3", 0.826], ["Br", "3e", 0.5, 0, 0], ["Br", "6i", 0.167, 0.833, 0.6717]], "relaxed_in": "r²SCAN+U+rVV10 (U = 1.7 eV on Mn)", "starting_structure": "a calculated one from the Alexandria database"}, "values": {"magnetic_order": "ferromagnetic", "kind_of_order_is_decided_in_this_method": true, "net_moment_μB_per_formula_unit": 9.0, "magnetisation_T": 0.24, "site_moments_μB": {"Mn": 4.29, "Br1": -0.04}, "spin_polarisation_at_fermi_level_percent": 100, "whole_band_gap_of_the_insulating_spin_eV": 3.58, "list_of_orders": [{"order": "parallel spins", "energy_meV_per_magnetic_atom": 0}, {"order": "spins opposed in none of the Mn–Mn pairs at 5.30 Å and all at 7.30 Å", "energy_meV_per_magnetic_atom": 7.8}, {"order": "spins opposed in 1/6 of the Mn–Mn pairs at 5.30 Å and 1/3 at 7.30 Å", "energy_meV_per_magnetic_atom": 34}, {"order": "spins opposed in 1/3 of the Mn–Mn pairs at 5.30 Å and 1/3 at 7.30 Å", "energy_meV_per_magnetic_atom": 69}, {"order": "spins opposed in all of the Mn–Mn pairs at 5.30 Å and none at 7.30 Å", "energy_meV_per_magnetic_atom": 165}]}, "ground_state": {"method": "r²SCAN+U+rVV10", "program": "dft", "energy_above_hull_meV_per_atom": 54}, "notes_on_the_results": {"notes": ["By their coarse meshes of k-points, the list's energies can be several meV off.", "The pairs that Br bridges at over 140° are Mn–Br–Mn at 5.30 Å (180°).", "This is the lowest state found from nine collinear starts. The list's distances and energies, per Mn, are from rougher runs with fewer k-points, on the structure relaxed from parallel spins. With the full k-points, and relaxed only where that promised a gain, the best other state lies 6.1 meV per Mn higher. The list leaves out further states, from +79 up.", "The electrons with a U may settle in several states, and this is the lowest that a search found in this cell.", "The ground state's Fermi level lies about 0.3 eV below a gap of about 2.9 eV, with 1 hole between them for every 15 atoms. It is a half-metal, with its gap in the minority spin.", "The crystal comes out as a metal with its U, which suits insulators: a U favours moments, and an order of charges or orbitals that would open a gap can be missed."]}}